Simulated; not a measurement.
{"material": "amorphous SiO₂/largely crystalline HfO₂ with an oxide layer of 75% Nb and 25% Mg", "family": "dipole layers between amorphous silica and largely crystalline hafnia", "design": {"dopant": "Mg", "codopant": "Nb", "share": 75}, "added_cations_1e14_per_cm2": {"Mg": 1.81, "Nb": 5.44}, "method": "Learned potentials made this structure. NEP89 quenched the two films, and PET-MAD relaxed them, and then, with every mass set to 25 u, melted the middle of the stack at 5000 K, held it at 3200 K for 4.5 ps, cooled it to 1400 K in 9 ps and then to 100 K, and relaxed it. r²SCAN at 500 eV (PAW, Γ point, dipole correction) then relaxed it for up to 12 steps, towards 0.12 eV/Å. Atoms tagged 0 stayed where the potentials put them, and those tagged 2 moved as one body. The undoped stacks' and crystalline oxides' values were calculated beforehand in the DFT code, with the same PAW files. A threshold shift is the vacuum step of a blank, which is the same stack with a layer of HfO₂, less this stack's.", "check_against_measurements": "This method missed its check: for six elements, differences between mean shifts were 0.32 V off, where 0.25 was allowed and predicting no change gives 0.44. That supports a large change's direction, and not its size. The other quantities are unchecked. No measured shift was compared for Nb.", "limits": "There is no silicon channel, gate metal or fixed charge, and the layer was put at the interface by hand. The potentials have no explicit long-range electrostatics. PET-MAD's energies favour large dipoles more than r²SCAN's do, so it probably exaggerates differences between layers. The slab's free faces can set its gap. The melt's height is fixed by an assumed volume for each oxide, which the added thickness mostly repeats.", "note": "This is one small glass. Its step scatters from glass to glass by 0.6 to 1.2 V, depending on the layer, so only the mean of many is a prediction. A state's shares are as the DFT code divides it among the atoms, and another division would give other shares.", "zero_of_the_shifts": "The blank only adds HfO₂ to HfO₂, which should shift nothing, yet its vacuum step lies 0.26 ± 0.05 V from that of the stack with no layer, for an unknown cause. So the zero of these shifts is unsure by about that much, and those from the blank were mostly more negative than the measured ones. This layer's mean shift is negative from the blank and positive from the stack with no layer, so the calculation doesn't show which way it moves a threshold.", "threshold_shift_of_all_cells_V": {"mean": -0.23, "standard_error": 0.07, "cells": 128, "mean_from_the_stack_with_no_layer": 0.035}, "r2SCAN": {"vacuum_step_hafnia_less_silica_eV": -1.023, "slab_gap_eV": 3.325, "highest_filled_state_shares": {"Si": 0.0, "O": 0.95, "Hf": 0.05, "Nb": 0.0, "Mg": 0.0}, "lowest_empty_state_shares": {"Si": 0.01, "O": 0.34, "Hf": 0.04, "Nb": 0.61, "Mg": 0.01}, "threshold_shift_V": -1.379, "largest_force_left_eV_per_angstrom": 0.086, "dopants": {"Mg": {"effective_coordination_number": 4.52, "oxygen_bond_angstrom": 2.076, "share_of_its_oxygens_on_Si": 0.5, "share_of_its_oxygens_on_Hf": 0.5}, "Nb": {"effective_coordination_number": 4.77, "oxygen_bond_angstrom": 1.915, "share_of_its_oxygens_on_Si": 0.33, "share_of_its_oxygens_on_Hf": 0.59}}, "Si_O_Si_bridges": 41, "oxygens_on_one_Si": 14, "O_O_bonds": 0}, "structure_from_the_learned_potentials": {"cell_angstrom": [10.5, 10.5, 29.0], "elements": "Si O O O O O Si Si Si O O Si O O O O Si O Si O O Si Si O O O Si O O Si O O Si Si O Si O Si O O Si Si Si O O O O O Si O O O O O O O O O Si O O O Si O Si O Si O O O Si O Hf Hf Hf O O O O O O O O O O O O Hf Hf Hf O O Hf Hf Hf O Hf Hf O Hf Hf O O O O O Hf O O O Hf Hf O Hf O O O Hf O Hf O O O O O O O O Hf O O O O O O Hf Hf Hf O Hf O O O O O O O Nb O Mg O O Mg Nb O O Nb O Nb Nb O O O O O Nb O O O", "tags": "1110001011101001010110000001010001111000110010010101001010110110100101012222112221122111111211222121212111221111211122122111122222122121222111221111111111111111111111111", "positions_angstrom": [[9.041, 3.979, 11.052], [8.979, 4.941, 9.698], [4.36, 10.12, 9.749], [1.648, 9.165, 5.515], [3.771, 7.743, 5.137], [7.476, 1.032, 5.778], [2.248, 5.084, 15.242], [8.667, 5.42, 8.191], [1.6, 6.904, 12.688], [2.608, 3.896, 12.049], [6.093, 4.21, 10.614], [5.131, 8.196, 5.924], [0.118, 3.884, 11.377], [7.151, 5.95, 8.071], [3.136, 3.356, 7.08], [6.652, 6.95, 11.34], [9.757, 3.975, 6.169], [8.474, 2.519, 11.208], [4.71, 3.02, 7.053], [4.31, 2.284, 11.185], [1.896, 4.227, 9.373], [0.182, 9.459, 6.131], [2.316, 7.725, 5.834], [6.136, 0.165, 7.8], [9.752, 8.157, 5.794], [8.655, 4.036, 7.358], [6.038, 0.501, 6.241], [1.724, 9.606, 10.878], [9.465, 2.635, 5.364], [1.537, 4.495, 10.965], [4.958, 1.707, 6.114], [1.26, 6.576, 5.414], [10.224, 6.617, 5.979], [3.08, 2.34, 12.255], [3.478, 1.718, 13.698], [5.496, 2.731, 10.178], [8.194, 4.957, 12.083], [5.891, 5.716, 7.083], [1.317, 1.88, 8.382], [0.708, 3.971, 6.886], [5.924, 10.477, 9.393], [6.684, 5.339, 11.682], [0.189, 0.71, 8.541], [9.818, 6.382, 7.55], [9.924, 9.342, 14.969], [0.458, 9.828, 7.707], [9.933, 0.17, 5.415], [6.394, 1.332, 10.207], [9.016, 1.282, 6.132], [1.81, 5.978, 13.981], [6.062, 6.858, 5.908], [10.313, 0.561, 10.073], [9.345, 1.273, 7.752], [4.539, 5.926, 7.974], [3.575, 7.441, 9.829], [2.402, 7.455, 7.444], [10.032, 10.418, 12.398], [9.585, 5.311, 5.241], [0.779, 0.34, 11.344], [8.603, 3.904, 15.706], [4.741, 8.423, 7.495], [4.623, 9.691, 14.592], [0.132, 9.354, 13.534], [5.104, 2.772, 8.597], [6.57, 8.574, 11.549], [5.697, 9.625, 5.418], [1.774, 3.389, 7.951], [1.454, 6.084, 11.302], [5.662, 4.224, 6.483], [0.295, 7.866, 12.932], [3.788, 7.325, 8.25], [6.849, 9.3, 10.097], [4.39, 4.607, 23.423], [7.89, 9.859, 23.441], [6.14, 1.942, 22.326], [7.89, 0.827, 22.049], [0.927, 2.223, 18.157], [10.046, 6.702, 16.201], [6.142, 8.565, 23.81], [4.391, 3.354, 21.838], [7.894, 8.608, 21.856], [4.322, 7.493, 18.139], [6.12, 0.88, 16.205], [6.138, 5.754, 23.856], [6.137, 0.508, 23.862], [2.567, 10.006, 19.863], [5.819, 4.766, 19.634], [8.115, 8.527, 19.63], [5.958, 7.319, 16.952], [6.58, 9.972, 14.68], [5.831, 1.903, 20.084], [4.39, 0.826, 22.041], [2.534, 6.264, 18.441], [0.86, 3.512, 19.677], [4.39, 9.861, 23.438], [0.89, 0.828, 22.042], [0.89, 4.608, 23.428], [7.267, 4.782, 18.361], [4.392, 8.606, 21.854], [4.268, 8.763, 19.763], [7.889, 4.606, 23.426], [2.745, 5.942, 16.499], [2.64, 0.511, 23.859], [9.665, 9.973, 20.054], [3.629, 4.229, 14.902], [2.565, 2.191, 20.14], [2.642, 7.196, 22.335], [9.637, 3.315, 23.802], [0.897, 5.059, 18.32], [7.499, 0.076, 18.823], [4.37, 3.462, 19.771], [0.829, 8.852, 19.787], [9.643, 8.567, 23.812], [9.708, 0.897, 18.591], [9.695, 7.428, 20.213], [2.649, 7.467, 20.196], [7.891, 6.082, 22.043], [9.639, 1.945, 22.33], [9.148, 4.233, 18.472], [9.642, 7.198, 22.336], [2.642, 5.755, 23.856], [8.959, 1.315, 16.737], [9.836, 2.174, 20.152], [4.615, 10.334, 18.435], [0.836, 10.242, 18.036], [2.641, 3.315, 23.794], [0.886, 3.354, 21.844], [9.641, 0.51, 23.863], [2.64, 1.944, 22.324], [7.89, 3.355, 21.841], [6.931, 2.786, 17.685], [9.64, 5.755, 23.856], [0.892, 6.079, 22.042], [5.057, 8.984, 11.985], [0.891, 8.605, 21.854], [10.122, 4.782, 16.751], [0.89, 9.862, 23.437], [6.141, 7.197, 22.334], [6.139, 3.313, 23.795], [2.593, 0.97, 18.404], [6.153, 8.162, 20.146], [1.076, 4.064, 15.618], [4.392, 6.08, 22.037], [2.64, 8.567, 23.808], [7.71, 1.158, 14.138], [1.982, 8.869, 15.859], [5.752, 5.157, 13.006], [0.03, 8.443, 16.645], [2.895, 7.849, 12.519], [4.255, 2.301, 15.531], [7.387, 9.365, 12.735], [6.001, 3.24, 15.106], [8.19, 0.893, 12.13], [7.703, 2.264, 15.757], [6.255, 5.306, 16.641], [5.147, 6.862, 15.12], [3.468, 8.884, 10.984], [1.142, 7.706, 18.122], [5.365, 5.037, 14.814], [2.874, 10.164, 14.949], [7.459, 6.866, 18.295], [1.584, 10.112, 13.56], [1.761, 1.545, 11.678], [7.007, 8.705, 16.04], [4.192, 2.407, 18.008], [6.061, 1.145, 18.346], [2.903, 0.974, 16.274], [2.824, 4.716, 19.722], [9.18, 8.897, 17.754]]}, "structure_after_r2SCAN": {"cell_angstrom": [10.5, 10.5, 29.0], "elements": "Si O O O O O Si Si Si O O Si O O O O Si O Si O O Si Si O O O Si O O Si O O Si Si O Si O Si O O Si Si Si O O O O O Si O O O O O O O O O Si O O O Si O Si O Si O O O Si O Hf Hf Hf O O O O O O O O O O O O Hf Hf Hf O O Hf Hf Hf O Hf Hf O Hf Hf O O O O O Hf O O O Hf Hf O Hf O O O Hf O Hf O O O O O O O O Hf O O O O O O Hf Hf Hf O Hf O O O O O O O Nb O Mg O O Mg Nb O O Nb O Nb Nb O O O O O Nb O O O", "tags": "1110001011101001010110000001010001111000110010010101001010110110100101012222112221122111111211222121212111221111211122122111122222122121222111221111111111111111111111111", "positions_angstrom": [[9.109, 4.037, 11.041], [9.011, 5.004, 9.701], [4.424, 10.182, 9.786], [1.648, 9.165, 5.515], [3.771, 7.743, 5.137], [7.476, 1.032, 5.778], [2.247, 5.182, 15.119], [8.667, 5.42, 8.191], [1.582, 7.032, 12.618], [2.68, 4.017, 11.972], [6.173, 4.246, 10.544], [5.131, 8.196, 5.924], [0.17, 4.038, 11.426], [7.151, 5.95, 8.071], [3.136, 3.356, 7.08], [6.874, 6.978, 11.188], [9.757, 3.975, 6.169], [8.595, 2.561, 11.096], [4.71, 3.02, 7.053], [4.37, 2.352, 11.176], [1.887, 4.271, 9.343], [0.182, 9.459, 6.131], [2.316, 7.725, 5.834], [6.136, 0.165, 7.8], [9.752, 8.157, 5.794], [8.655, 4.036, 7.358], [6.038, 0.501, 6.241], [1.815, 9.735, 10.831], [9.465, 2.635, 5.364], [1.574, 4.612, 10.928], [4.958, 1.707, 6.114], [1.26, 6.576, 5.414], [10.224, 6.617, 5.979], [3.089, 2.445, 12.178], [3.445, 1.801, 13.621], [5.549, 2.773, 10.157], [8.222, 4.941, 12.098], [5.891, 5.716, 7.083], [1.317, 1.88, 8.382], [0.708, 3.971, 6.886], [5.974, 10.52, 9.392], [6.762, 5.39, 11.598], [0.189, 0.71, 8.541], [9.818, 6.382, 7.55], [9.861, 9.505, 14.845], [0.458, 9.828, 7.707], [9.933, 0.17, 5.415], [6.457, 1.376, 10.207], [9.016, 1.282, 6.132], [1.747, 6.057, 13.872], [6.062, 6.858, 5.908], [10.332, 0.564, 10.061], [9.345, 1.273, 7.752], [4.539, 5.926, 7.974], [3.587, 7.469, 9.824], [2.402, 7.455, 7.444], [10.009, 10.528, 12.313], [9.585, 5.311, 5.241], [0.829, 0.429, 11.328], [8.605, 4.072, 15.494], [4.741, 8.423, 7.495], [4.612, 9.835, 14.411], [0.102, 9.48, 13.437], [5.104, 2.772, 8.597], [6.685, 8.578, 11.462], [5.697, 9.625, 5.418], [1.774, 3.389, 7.951], [1.501, 6.215, 11.219], [5.662, 4.224, 6.483], [0.271, 7.985, 12.846], [3.788, 7.325, 8.25], [6.928, 9.35, 10.032], [4.358, 4.852, 23.241], [7.858, 10.105, 23.259], [6.108, 2.188, 22.144], [7.858, 1.073, 21.867], [0.896, 2.433, 17.982], [10.067, 6.853, 16.026], [6.11, 8.81, 23.628], [4.359, 3.599, 21.656], [7.862, 8.854, 21.674], [4.287, 7.691, 17.96], [6.084, 1.052, 16.031], [6.106, 6.0, 23.674], [6.105, 0.754, 23.68], [2.531, 10.214, 19.678], [5.773, 4.961, 19.414], [8.075, 8.729, 19.45], [5.919, 7.47, 16.791], [6.564, 10.122, 14.539], [5.813, 2.122, 19.899], [4.358, 1.072, 21.859], [2.508, 6.465, 18.279], [0.816, 3.729, 19.496], [4.358, 10.106, 23.256], [0.858, 1.073, 21.86], [0.858, 4.854, 23.246], [7.249, 4.957, 18.173], [4.36, 8.852, 21.672], [4.239, 8.966, 19.581], [7.857, 4.852, 23.244], [2.756, 6.061, 16.356], [2.608, 0.756, 23.677], [9.628, 10.197, 19.871], [3.618, 4.341, 14.747], [2.542, 2.403, 19.956], [2.61, 7.442, 22.153], [9.605, 3.56, 23.62], [0.847, 5.29, 18.162], [7.465, 0.255, 18.641], [4.332, 3.663, 19.587], [0.789, 9.069, 19.61], [9.611, 8.813, 23.63], [9.673, 1.113, 18.422], [9.668, 7.65, 20.031], [2.62, 7.682, 20.021], [7.859, 6.328, 21.861], [9.607, 2.191, 22.148], [9.126, 4.386, 18.273], [9.61, 7.443, 22.154], [2.61, 6.001, 23.674], [8.912, 1.486, 16.562], [9.8, 2.4, 19.974], [4.599, 10.533, 18.277], [0.788, 10.443, 17.855], [2.609, 3.561, 23.612], [0.854, 3.6, 21.662], [9.609, 0.756, 23.681], [2.608, 2.189, 22.142], [7.858, 3.6, 21.659], [6.908, 2.972, 17.488], [9.608, 6.001, 23.674], [0.86, 6.325, 21.86], [5.15, 8.822, 11.913], [0.858, 8.851, 21.672], [10.119, 4.937, 16.567], [0.858, 10.107, 23.255], [6.109, 7.443, 22.152], [6.107, 3.558, 23.613], [2.548, 1.164, 18.236], [6.118, 8.357, 19.967], [1.092, 4.151, 15.515], [4.36, 6.325, 21.856], [2.608, 8.813, 23.626], [7.679, 1.308, 13.955], [1.937, 9.042, 15.67], [5.742, 5.342, 12.855], [0.004, 8.605, 16.494], [2.875, 7.992, 12.54], [4.288, 2.436, 15.474], [7.44, 9.434, 12.64], [5.995, 3.406, 14.939], [8.196, 0.942, 11.978], [7.692, 2.446, 15.547], [6.264, 5.478, 16.447], [5.065, 7.004, 14.981], [3.524, 8.921, 10.971], [1.128, 7.906, 17.958], [5.332, 5.198, 14.66], [2.867, 10.333, 14.781], [7.42, 7.032, 18.131], [1.537, 10.284, 13.406], [1.761, 1.703, 11.562], [6.97, 8.854, 15.891], [4.178, 2.602, 17.804], [6.039, 1.346, 18.171], [2.902, 1.097, 16.14], [2.798, 4.921, 19.54], [9.147, 9.045, 17.593]]}, "run_times": ["melt and quench of 2 cells with the learned potential PET-MAD, 64 runs (169 atoms): 3,470 to 7,090 s each on 4 vCPUs (AMD EPYC, Intel Xeon).", "r²SCAN relaxation, 128 runs (169 atoms): 114 to 1,054 s each on 16 vCPUs (AMD EPYC, Intel Xeon).", "HSE06 single point, 4 runs (169 atoms): 475 to 845 s each on 16 vCPUs (AMD EPYC, Intel Xeon)."]}